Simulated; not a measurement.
{"formula": "RbTiBr3", "space_group": "P-1", "property": "refractive index and optical absorption", "method": {"name": "r²SCAN+U+rVV10 by independent particles, moved to HSE06's gap, without excitons, local fields, phonons or spin–orbit coupling", "program": "dft", "known_error": "We have no test on magnets, and in our tests on 54 other crystals with direct gaps over 1.2 eV, it missed the refractive index measured below the gap by 3% on average."}, "notes": ["Those differ slightly, which adds to the error of any difference between the runs, and can by itself fail a check.", "In a magnet one shift for all transitions is crude, and those within an ion's own shell, which colour many such crystals, are missing.", "The onsets share the error of HSE06's gap. In our tests on 44 magnetic insulators of 3d metals, HSE06 missed the measured gap, mostly an edge of absorption, by 0.7 eV on average, and was usually too wide.", "The remaining notes are on the crystal's structure and ground state.", "In our tests on five chlorides and bromides, the gap in r²SCAN with a U was up to 1.5 eV too narrow.", "r²SCAN+U+rVV10 can choose the wrong magnetic order, or give one to a crystal that really has none.", "With a U, an order of the d orbitals can distort a crystal far more than it really does."], "caution": "Some of these results are doubtful; see the notes after them.", "structure": {"cell": {"a": 6.451, "b": 7.447, "c": 7.452, "alpha": 60.03, "beta": 84.05, "gamma": 85.25}, "sites": [["Rb", "2i", 0.2453, 0.3397, 0.3326], ["Ti", "1a", 0, 0, 0], ["Ti", "1d", 0.5, 0, 0], ["Br", "2i", 0.222, 0.8349, 0.3359], ["Br", "2i", 0.237, 0.3357, 0.8322], ["Br", "2i", 0.2905, 0.8312, 0.8318]], "relaxed_in": "r²SCAN+U+rVV10 (U = 1.4 eV on Ti)", "starting_structure": "a calculated one from the Materials Project"}, "values": {"refractive_index_at_long_wavelengths": 1.84, "electronic_permittivity": 3.4, "refractive_index_at_589_nm": 1.89, "refractive_index_at_589_nm_by_polarisation": {"at 12° from c": 1.86, "perpendicular to the ac plane": 1.87, "at 6° from a": 1.94}, "birefringence_at_long_wavelengths": 0.062, "birefringence_at_589_nm": 0.078, "abbe_number": null, "onset_of_direct_absorption_at_1_per_μm_eV": 3.67, "onset_above_band_gap_eV": 1.02, "onset_of_direct_absorption_at_10_per_μm_eV": 4.25, "direct_absorption_at_589_nm_per_μm": 0, "efficiency_of_an_ideal_solar_cell_0.5_μm_thick_by_direct_absorption_percent": 2.2}, "ground_state": {"method": "r²SCAN+U+rVV10", "program": "dft", "energy_above_hull_meV_per_atom": 0, "magnetic_order": "antiferromagnetic"}, "notes_on_the_results": {"notes": ["Every transition is moved up by 0.52 eV, which makes the least direct gap 2.72 eV, as in HSE06. The band gap in HSE06 is 2.65 eV, and without phonons nothing is absorbed between the two.", "The transition across r²SCAN+U+rVV10's least direct gap is forbidden or nearly so: its Kane energy 2|p|²/m is under 0.01 eV. No transition at that point up to 3.0 eV higher has a mean Kane energy of 1 eV.", "Direct absorption that is under 1 per μm, but can still matter in a thick piece, begins at the least direct gap of 2.72 eV.", "Some polarisation reaches 1 per μm at 2.80 eV, but from 2.88 to 3.63 eV none does, and only at 3.70 eV do they all. The first polarisation lies perpendicular to the ac plane and the last at 53° from b, 23° apart. In between, the strongest absorption falls back to 0.00 per μm, at 3.39 eV.", "Up to 10 eV, the mean ε₂, smoothed, has peaks of 1.1 at 4.4 eV, 0.98 at 5.3 eV and 4.7 at 9.2 eV.", "The mean index rises by 0.0394 from 656 to 486 nm, for an Abbe number of 22.6, which doesn't count, since the crystal absorbs at or near those wavelengths.", "Sunlight (AM1.5G) offers 4.5 mA/cm² above the band gap of 2.65 eV, of which a film 500 nm thick on a mirror, with no reflection at its front, absorbs 1.1 by direct transitions. With only the radiative loss of a perfect absorber with that gap, a film's efficiency would be 2.2%.", "A weaker band lies below the main absorption, and the onset at 1 per μm may be either's.", "The remaining notes are on the crystal's structure and ground state.", "The crystal's relaxation began in space group P6_3/mmc with 10 atoms in the primitive cell, and didn't keep that symmetry."]}, "run_times": {"this_property": ["HSE06 single point with band energies (20 atoms, 18 k-points, bands at 9 k-points, spin-polarised): 1.7 min on 32 vCPUs (AMD EPYC).", "PBEsol+U single point, 2 runs (20 atoms, 4 k-points, spin-polarised): 18 to 21 s each on 4 vCPUs (AMD EPYC).", "PBEsol+U search for the lowest filling of the orbitals (20 atoms, 4 k-points, spin-polarised, light settings): 48 s on 4 vCPUs (AMD EPYC).", "HSE06 single point with band energies (20 atoms, 18 k-points, bands at 9 k-points, spin-polarised): 13 min on 32 vCPUs (AMD EPYC).", "r²SCAN+U+rVV10 single point with independent-particle optics, 2 runs (20 atoms, 72 k-points, spin-polarised): 3.6 min (1 k-point for the optics, 58 empty bands) and 55 min (128 empty bands) on 16 vCPUs (AMD EPYC).", "Together these used 23 vCPU-hours."]}}